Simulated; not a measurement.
{"material": "amorphous SiO₂/largely crystalline HfO₂ with an oxide layer of 75% Sn and 25% W", "family": "dipole layers between amorphous silica and largely crystalline hafnia", "design": {"dopant": "Sn", "codopant": "W", "share": 25}, "added_cations_1e14_per_cm2": {"Sn": 5.44, "W": 1.81}, "method": "Learned potentials made this structure. NEP89 quenched the two films, and PET-MAD relaxed them, and then, with every mass set to 25 u, melted the middle of the stack at 5000 K, held it at 3200 K for 4.5 ps, cooled it to 1400 K in 9 ps and then to 100 K, and relaxed it. r²SCAN at 500 eV (PAW, Γ point, dipole correction) then relaxed it for up to 12 steps, towards 0.12 eV/Å. Atoms tagged 0 stayed where the potentials put them, and those tagged 2 moved as one body. The undoped stacks' and crystalline oxides' values were calculated beforehand in the DFT code, with the same PAW files. A threshold shift is the vacuum step of a blank, which is the same stack with a layer of HfO₂, less this stack's.", "check_against_measurements": "This method missed its check: for six elements, differences between mean shifts were 0.32 V off, where 0.25 was allowed and predicting no change gives 0.44. That supports a large change's direction, and not its size. The other quantities are unchecked. No measured shift was compared for Sn. No measured shift was compared for W.", "limits": "There is no silicon channel, gate metal or fixed charge, and the layer was put at the interface by hand. The potentials have no explicit long-range electrostatics. PET-MAD's energies favour large dipoles more than r²SCAN's do, so it probably exaggerates differences between layers. The slab's free faces can set its gap. The melt's height is fixed by an assumed volume for each oxide, which the added thickness mostly repeats.", "note": "This is one small glass. Its step scatters from glass to glass by 0.6 to 1.2 V, depending on the layer, so only the mean of many is a prediction. A state's shares are as the DFT code divides it among the atoms, and another division would give other shares.", "zero_of_the_shifts": "The blank only adds HfO₂ to HfO₂, which should shift nothing, yet its vacuum step lies 0.26 ± 0.05 V from that of the stack with no layer, for an unknown cause. So the zero of these shifts is unsure by about that much, and those from the blank were mostly more negative than the measured ones. This layer's mean shift is negative from the blank and positive from the stack with no layer, so the calculation doesn't show which way it moves a threshold.", "threshold_shift_of_all_cells_V": {"mean": -0.111, "standard_error": 0.076, "cells": 116, "mean_from_the_stack_with_no_layer": 0.153}, "r2SCAN": {"vacuum_step_hafnia_less_silica_eV": -0.72, "slab_gap_eV": 2.436, "highest_filled_state_shares": {"O": 0.95, "Si": 0.0, "Hf": 0.04, "Sn": 0.0, "W": 0.0}, "lowest_empty_state_shares": {"O": 0.56, "Si": 0.02, "Hf": 0.03, "Sn": 0.34, "W": 0.04}, "threshold_shift_V": -0.924, "largest_force_left_eV_per_angstrom": 0.067, "dopants": {"Sn": {"effective_coordination_number": 4.62, "oxygen_bond_angstrom": 2.009, "share_of_its_oxygens_on_Si": 0.24, "share_of_its_oxygens_on_Hf": 0.52}, "W": {"effective_coordination_number": 4.33, "oxygen_bond_angstrom": 1.811, "share_of_its_oxygens_on_Si": 0.0, "share_of_its_oxygens_on_Hf": 0.44}}, "Si_O_Si_bridges": 42, "oxygens_on_one_Si": 12, "O_O_bonds": 0}, "structure_from_the_learned_potentials": {"cell_angstrom": [10.5, 10.5, 30.0], "elements": "O O O O O O Si Si Si O O O Si O Si Si Si Si O O O O O Si O O O Si O O Si O O O Si O O O Si O O Si O O O O O Si Si O Si O O O O O Si O O Si O Si O Si Si Si O O Si O O O O Hf Hf O Hf Hf O O Hf O O O Hf O O O O O O O Hf O Hf O O O O O Hf Hf O O O Hf Hf Hf O Hf O Hf O O O Hf O Hf O O O O O Hf O O O O O Hf O O Hf O Hf O O O Hf O O Hf Hf O Sn O Sn W Sn O O W O O O O O Sn O O O O O O O Sn Sn O O O", "tags": "11001100000011010001100001110101101101101100000100001011100001010101011112222112122221212122212121222122211211112112121221211112221211111111221211111111111111111111111111", "positions_angstrom": [[9.288, 10.264, 17.4], [2.056, 7.042, 14.379], [2.245, 6.961, 6.053], [9.739, 0.756, 5.266], [7.947, 1.732, 11.203], [6.575, 10.236, 10.524], [4.377, 3.445, 6.834], [8.325, 4.834, 6.615], [2.793, 5.748, 6.981], [3.972, 4.904, 6.202], [1.731, 2.239, 8.904], [9.006, 8.667, 5.594], [3.672, 9.316, 11.291], [2.154, 9.56, 11.781], [6.05, 4.673, 8.842], [6.889, 0.706, 11.79], [5.438, 9.182, 6.67], [8.047, 7.608, 6.391], [8.058, 1.578, 7.037], [0.53, 4.034, 18.878], [1.069, 3.798, 11.016], [2.16, 9.079, 7.803], [0.265, 2.458, 6.843], [9.608, 6.411, 8.625], [4.755, 3.789, 8.394], [7.139, 3.863, 9.748], [0.638, 6.028, 12.41], [0.706, 10.122, 11.327], [3.973, 8.956, 5.995], [8.699, 4.033, 11.822], [6.451, 1.424, 6.915], [4.561, 9.256, 12.646], [3.801, 7.983, 16.449], [10.213, 9.863, 7.473], [8.355, 3.131, 10.518], [9.667, 2.775, 9.635], [1.187, 9.284, 5.396], [5.301, 5.807, 9.793], [8.398, 2.814, 15.735], [9.506, 5.06, 7.727], [10.074, 5.84, 10.096], [0.613, 6.452, 13.955], [5.422, 9.258, 8.314], [1.712, 4.614, 7.453], [3.032, 2.526, 6.72], [6.487, 8.022, 6.264], [5.645, 2.652, 6.202], [3.762, 6.471, 9.831], [9.346, 2.083, 6.177], [3.34, 6.514, 8.294], [2.411, 8.58, 6.268], [6.914, 4.845, 7.461], [7.426, 1.562, 19.283], [8.411, 7.38, 8.0], [0.432, 9.488, 9.881], [7.321, 10.307, 13.102], [0.695, 2.483, 10.169], [0.404, 7.352, 8.397], [8.251, 6.157, 5.678], [1.647, 2.975, 7.475], [6.047, 0.08, 6.111], [0.924, 5.405, 10.964], [5.942, 1.275, 8.448], [7.713, 4.067, 13.102], [10.173, 9.781, 5.852], [5.478, 10.482, 9.357], [8.738, 3.546, 5.693], [4.074, 10.482, 10.198], [0.667, 8.96, 8.417], [6.16, 4.456, 12.641], [2.448, 5.826, 10.539], [4.99, 6.874, 14.418], [8.263, 4.319, 16.307], [2.083, 4.486, 23.201], [9.08, 4.48, 23.208], [0.331, 0.344, 22.91], [0.336, 7.069, 24.303], [7.134, 3.337, 20.434], [9.944, 7.574, 14.21], [7.334, 5.595, 22.923], [5.422, 5.438, 18.426], [7.334, 0.346, 22.917], [5.585, 5.926, 24.734], [0.315, 3.066, 22.719], [3.832, 1.816, 24.303], [7.4, 5.093, 19.276], [2.081, 0.676, 24.72], [5.584, 10.014, 15.612], [5.58, 3.114, 24.687], [2.254, 9.609, 21.086], [2.091, 8.369, 24.666], [3.85, 8.318, 22.714], [0.327, 1.818, 24.302], [2.474, 1.913, 20.231], [3.841, 7.072, 24.302], [9.871, 2.168, 15.963], [9.086, 8.367, 24.68], [5.565, 3.416, 18.788], [2.087, 5.93, 24.726], [2.074, 3.116, 24.669], [5.586, 9.731, 23.198], [0.541, 8.443, 20.663], [9.082, 0.671, 24.727], [3.835, 0.346, 22.908], [5.591, 8.368, 24.677], [8.642, 10.432, 19.248], [3.924, 0.444, 20.162], [5.586, 4.48, 23.21], [8.007, 5.499, 13.836], [3.842, 3.455, 20.552], [7.743, 8.696, 19.184], [8.885, 6.113, 15.646], [5.577, 0.671, 24.725], [7.36, 1.768, 16.397], [1.94, 4.292, 21.106], [7.33, 1.818, 24.31], [5.149, 1.865, 20.737], [9.082, 9.73, 23.2], [7.49, 7.825, 14.827], [9.089, 5.924, 24.732], [3.84, 3.067, 22.721], [3.479, 8.984, 18.899], [3.838, 5.593, 22.918], [8.551, 8.676, 13.183], [5.261, 6.87, 19.772], [5.565, 4.43, 21.157], [3.465, 4.903, 19.136], [9.073, 3.114, 24.685], [7.328, 3.064, 22.724], [2.084, 9.735, 23.194], [4.575, 0.616, 18.288], [0.332, 5.592, 22.917], [4.013, 7.954, 20.69], [9.413, 6.95, 17.305], [0.288, 0.959, 17.196], [9.08, 3.608, 20.944], [9.497, 9.74, 20.962], [7.989, 2.859, 14.125], [8.353, 6.869, 18.894], [2.171, 7.06, 20.544], [0.33, 8.317, 22.717], [7.338, 7.071, 24.309], [0.447, 2.859, 20.452], [7.34, 8.316, 22.719], [1.543, 5.619, 19.331], [2.871, 4.204, 14.739], [5.833, 8.072, 15.967], [2.281, 8.591, 17.597], [3.334, 6.126, 15.481], [1.701, 9.925, 16.528], [7.423, 7.601, 11.986], [3.228, 2.589, 15.455], [3.949, 7.887, 10.572], [10.154, 6.744, 19.936], [6.63, 6.851, 17.313], [5.604, 1.475, 12.445], [0.883, 8.97, 18.726], [5.105, 0.193, 13.857], [0.1, 5.319, 14.987], [4.832, 2.574, 16.147], [4.525, 5.25, 16.672], [5.176, 9.58, 21.014], [10.385, 1.352, 19.145], [2.068, 2.169, 16.707], [0.759, 1.231, 11.173], [5.987, 1.784, 17.74], [6.345, 6.407, 13.072], [3.362, 1.244, 14.259], [1.849, 6.773, 17.535], [10.019, 9.638, 12.283]]}, "structure_after_r2SCAN": {"cell_angstrom": [10.5, 10.5, 30.0], "elements": "O O O O O O Si Si Si O O O Si O Si Si Si Si O O O O O Si O O O Si O O Si O O O Si O O O Si O O Si O O O O O Si Si O Si O O O O O Si O O Si O Si O Si Si Si O O Si O O O O Hf Hf O Hf Hf O O Hf O O O Hf O O O O O O O Hf O Hf O O O O O Hf Hf O O O Hf Hf Hf O Hf O Hf O O O Hf O Hf O O O O O Hf O O O O O Hf O O Hf O Hf O O O Hf O O Hf Hf O Sn O Sn W Sn O O W O O O O O Sn O O O O O O O Sn Sn O O O", "tags": "11001100000011010001100001110101101101101100000100001011100001010101011112222112122221212122212121222122211211112112121221211112221211111111221211111111111111111111111111", "positions_angstrom": [[9.575, 10.67, 17.535], [2.217, 7.247, 14.308], [2.245, 6.961, 6.053], [9.739, 0.756, 5.266], [8.043, 1.7, 11.1], [6.602, 10.225, 10.506], [4.377, 3.445, 6.834], [8.325, 4.834, 6.615], [2.793, 5.748, 6.981], [3.972, 4.904, 6.202], [1.731, 2.239, 8.904], [9.006, 8.667, 5.594], [3.706, 9.363, 11.3], [2.181, 9.6, 11.768], [6.05, 4.673, 8.842], [6.958, 0.733, 11.73], [5.438, 9.182, 6.67], [8.047, 7.608, 6.391], [8.058, 1.578, 7.037], [0.672, 4.505, 19.016], [1.121, 3.853, 11.014], [2.16, 9.079, 7.803], [0.265, 2.458, 6.843], [9.608, 6.411, 8.625], [4.755, 3.789, 8.394], [7.143, 3.887, 9.772], [0.704, 6.057, 12.454], [0.746, 10.177, 11.306], [3.973, 8.956, 5.995], [8.691, 4.013, 11.873], [6.451, 1.424, 6.915], [4.578, 9.388, 12.667], [3.914, 8.357, 16.486], [10.213, 9.863, 7.473], [8.376, 3.162, 10.53], [9.705, 2.882, 9.64], [1.187, 9.284, 5.396], [5.311, 5.828, 9.768], [8.53, 3.027, 15.86], [9.506, 5.06, 7.727], [10.079, 5.876, 10.12], [0.775, 6.597, 13.967], [5.422, 9.258, 8.314], [1.712, 4.614, 7.453], [3.032, 2.526, 6.72], [6.487, 8.022, 6.264], [5.645, 2.652, 6.202], [3.787, 6.517, 9.83], [9.346, 2.083, 6.177], [3.34, 6.514, 8.294], [2.411, 8.58, 6.268], [6.914, 4.845, 7.461], [7.575, 2.01, 19.448], [8.411, 7.38, 8.0], [0.453, 9.514, 9.875], [7.384, 10.394, 13.072], [0.721, 2.542, 10.173], [0.404, 7.352, 8.397], [8.251, 6.157, 5.678], [1.647, 2.975, 7.475], [6.047, 0.08, 6.111], [0.951, 5.46, 10.984], [5.942, 1.275, 8.448], [7.799, 4.165, 13.21], [10.173, 9.781, 5.852], [5.494, 10.483, 9.354], [8.738, 3.546, 5.693], [4.095, 10.516, 10.192], [0.667, 8.96, 8.417], [6.238, 4.592, 12.833], [2.458, 5.911, 10.546], [5.131, 7.1, 14.542], [8.372, 4.551, 16.384], [2.208, 4.974, 23.355], [9.206, 4.968, 23.361], [0.457, 0.833, 23.064], [0.462, 7.558, 24.457], [7.266, 3.802, 20.587], [10.075, 7.691, 14.196], [7.46, 6.083, 23.077], [5.523, 5.893, 18.621], [7.46, 0.834, 23.07], [5.711, 6.414, 24.888], [0.441, 3.554, 22.873], [3.958, 2.305, 24.456], [7.534, 5.568, 19.444], [2.207, 1.165, 24.874], [5.756, 10.265, 15.545], [5.705, 3.602, 24.841], [2.386, 10.077, 21.218], [2.217, 8.858, 24.82], [3.976, 8.807, 22.868], [0.453, 2.306, 24.456], [2.599, 2.382, 20.381], [3.966, 7.56, 24.456], [10.047, 2.488, 16.043], [9.212, 8.855, 24.834], [5.742, 3.88, 18.909], [2.212, 6.418, 24.88], [2.2, 3.604, 24.823], [5.712, 10.22, 23.352], [0.679, 8.918, 20.814], [9.208, 1.16, 24.881], [3.961, 0.834, 23.062], [5.716, 8.856, 24.831], [8.819, 10.898, 19.342], [4.053, 0.913, 20.297], [5.711, 4.969, 23.364], [8.203, 5.607, 13.887], [3.95, 3.92, 20.744], [7.924, 9.168, 19.209], [9.089, 6.292, 15.71], [5.703, 1.159, 24.879], [7.562, 1.988, 16.632], [2.046, 4.773, 21.26], [7.456, 2.306, 24.463], [5.263, 2.335, 20.865], [9.207, 10.219, 23.354], [7.623, 7.949, 14.915], [9.215, 6.412, 24.885], [3.966, 3.555, 22.875], [3.674, 9.39, 19.006], [3.964, 6.082, 23.072], [8.636, 8.795, 13.233], [5.413, 7.328, 19.974], [5.69, 4.891, 21.294], [3.59, 5.37, 19.327], [9.199, 3.603, 24.839], [7.454, 3.553, 22.878], [2.21, 10.224, 23.348], [4.692, 1.087, 18.41], [0.458, 6.08, 23.071], [4.151, 8.418, 20.856], [9.492, 7.219, 17.348], [0.521, 1.403, 17.34], [9.213, 4.065, 21.085], [9.642, 10.224, 21.07], [8.065, 2.984, 14.265], [8.483, 7.311, 18.975], [2.303, 7.531, 20.688], [0.456, 8.805, 22.871], [7.464, 7.56, 24.463], [0.572, 3.336, 20.596], [7.466, 8.804, 22.873], [1.672, 6.096, 19.468], [3.186, 4.55, 14.734], [5.956, 8.363, 16.036], [2.454, 9.021, 17.729], [3.421, 6.483, 15.607], [1.925, 10.377, 16.665], [7.513, 7.683, 12.073], [3.499, 2.956, 15.495], [3.999, 7.928, 10.589], [10.288, 7.243, 20.024], [6.691, 7.271, 17.492], [5.7, 1.572, 12.346], [1.08, 9.412, 18.858], [5.156, 0.372, 13.807], [0.345, 5.535, 15.113], [5.092, 2.964, 16.221], [4.552, 5.636, 16.877], [5.291, 10.062, 21.16], [10.55, 1.835, 19.267], [2.296, 2.617, 16.729], [0.789, 1.284, 11.167], [6.141, 2.233, 17.912], [6.487, 6.529, 13.25], [3.584, 1.582, 14.311], [1.982, 7.204, 17.65], [10.066, 9.723, 12.277]]}, "run_times": ["melt and quench of 2 cells with the learned potential PET-MAD, 64 runs (170 atoms): 2,104 to 5,144 s each on 4 vCPUs (AMD EPYC, Intel Xeon).", "r²SCAN relaxation, 128 runs (170 atoms): 124 to 938 s each on 16 vCPUs (AMD EPYC, Intel Xeon).", "HSE06 single point, 3 runs (170 atoms): 432 to 1,078 s each on 16 vCPUs (AMD EPYC, Intel Xeon)."]}